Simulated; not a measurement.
{"formula": "BaCaVF6", "space_group": "P-31c", "property": "phonon spectrum", "method": {"name": "harmonic phonons by finite displacements in r²SCAN+U", "program": "Our DFT code for the forces and phonopy 4.13 for the interpolation, with our own scripts for the force constants and sums", "known_error": "In our tests of r²SCAN, 11 of 136 crystals with a measured structure had an imaginary mode, and in 7 crystals whose lowest mode was at 20i to 73i cm⁻¹, VASP's lay within 9 cm⁻¹ of it."}, "notes": ["The force constants are from frozen waves at 4 distinct wavevectors, on a superlattice that is at least 11 Å across.", "The LO–TO splitting is from Born charges and ε∞ found by perturbation theory in our DFT code with PBEsol+U, on the crystal as relaxed in PBEsol+U, with a U of 2.4 eV on V, so the longitudinal modes and the highest frequency are less sure than the rest.", "The zone's boundary is listed only where a wave doubles the cell.", "The dispersion's lines are in the reciprocal axes of the conventional cell, and run from Γ up to the wave that doubles the primitive cell. A point with * is interpolated, which is least sure for the lowest branches, and can make a real mode imaginary. At ζ = 0 the longitudinal modes have their shift for that direction.", "A negative frequency is an imaginary one.", "The remaining notes are on the crystal's structure and ground state.", "In our tests on five chlorides and bromides, the gap in r²SCAN with a U was up to 1.5 eV too narrow. We have tested no fluoride, whose gap may be several eV too narrow.", "r²SCAN+U can choose the wrong magnetic order, or give one to a crystal that really has none."], "caution": "Some of these results are doubtful; see the notes after them.", "structure": {"cell": {"a": 5.714, "c": 11.057}, "sites": [["Ba", "2b", 0, 0, 0], ["Ca", "2c", "1/3", "2/3", 0.25], ["V", "2d", "2/3", "1/3", 0.25], ["F", "12i", 0.0205, 0.3722, 0.6445]], "relaxed_in": "r²SCAN+U (U = 1 eV on V)", "starting_structure": "a calculated one from the Alexandria database"}, "values": {"has_imaginary_modes": true, "most_imaginary_frequency_cm-1": -21, "most_imaginary_at": "M", "highest_frequency_cm-1": 482, "optical_frequencies_at_gamma_cm-1": [51, 79, 79, 79, 79, 83, 93, 93, 113, 113, 114, 114, 122, 137, 153, 160, 161, 161, 172, 172, 182, 196, 201, 238, 238, 240, 240, 284, 284, 288, 288, 323, 323, 324, 328, 328, 331, 349, 349, 354, 355, 355, 358, 383, 383, 388, 390, 390, 422, 423, 481], "frequencies_at_zone_boundary_cm-1": {"M": [-21, 36, 44, 54, 69, 70, 74, 76, 82, 90, 102, 112, 112, 114, 128, 132, 139, 145, 148, 163, 172, 172, 179, 182, 193, 205, 210, 217, 240, 242, 285, 290, 291, 294, 319, 320, 326, 332, 339, 342, 349, 353, 358, 363, 371, 376, 388, 391, 392, 410, 411, 424, 432, 459], "L": [34, 34, 54, 54, 59, 59, 74, 74, 85, 85, 108, 108, 114, 114, 133, 133, 139, 139, 153, 153, 167, 167, 185, 185, 203, 203, 212, 212, 241, 241, 287, 287, 294, 294, 320, 320, 330, 330, 338, 338, 352, 352, 356, 356, 380, 380, 386, 386, 396, 396, 428, 428, 442, 442], "A": [42, 42, 42, 42, 57, 57, 98, 98, 98, 98, 103, 103, 109, 109, 109, 109, 147, 147, 167, 167, 167, 167, 170, 170, 207, 207, 239, 239, 239, 239, 286, 286, 286, 286, 325, 325, 325, 325, 331, 331, 351, 351, 351, 351, 356, 356, 387, 387, 387, 387, 422, 422, 482, 482]}, "dispersion_cm-1": {"(ζ, 0, 0)": {"ζ = 0": [0, 0, 0, 51, 79, 79, 79, 79, 83, 93, 96, 113, 114, 114, 122, 133, 137, 153, 160, 161, 164, 172, 172, 182, 196, 201, 238, 240, 240, 241, 284, 287, 288, 288, 323, 323, 324, 328, 328, 331, 349, 354, 355, 355, 359, 371, 383, 388, 390, 390, 422, 423, 476, 481], "ζ = 1/4*": [20, 39, 49, 65, 65, 69, 71, 76, 80, 90, 103, 105, 113, 118, 119, 133, 133, 140, 150, 164, 172, 182, 182, 184, 194, 203, 220, 225, 239, 241, 286, 289, 289, 291, 320, 321, 326, 330, 330, 337, 351, 354, 356, 358, 363, 374, 385, 391, 392, 400, 423, 427, 448, 469], "ζ = 1/2": [-21, 36, 44, 54, 69, 70, 74, 76, 82, 90, 102, 112, 112, 114, 128, 132, 139, 145, 148, 163, 172, 172, 179, 182, 193, 205, 210, 217, 240, 242, 285, 290, 291, 294, 319, 320, 326, 332, 339, 342, 349, 353, 358, 363, 371, 376, 388, 391, 392, 410, 411, 424, 432, 459]}, "(ζ, ζ, 0)": {"ζ = 0": [0, 0, 0, 51, 79, 79, 79, 79, 83, 93, 96, 113, 114, 114, 122, 133, 137, 153, 160, 161, 164, 172, 172, 182, 196, 201, 238, 240, 240, 241, 284, 287, 288, 288, 323, 323, 324, 328, 328, 331, 349, 354, 355, 355, 359, 371, 383, 388, 390, 390, 422, 423, 476, 481], "ζ = 1/3*": [43, 43, 58, 58, 62, 62, 74, 74, 76, 81, 89, 98, 110, 113, 132, 132, 152, 152, 162, 162, 173, 174, 174, 178, 195, 195, 213, 213, 239, 240, 285, 287, 293, 293, 321, 321, 333, 336, 336, 345, 352, 358, 358, 360, 360, 371, 385, 385, 410, 410, 410, 432, 432, 446], "ζ = 1/2": [-21, 36, 44, 54, 69, 70, 74, 76, 82, 90, 102, 112, 112, 114, 128, 132, 139, 145, 148, 163, 172, 172, 179, 182, 193, 205, 210, 217, 240, 242, 285, 290, 291, 294, 319, 320, 326, 332, 339, 342, 349, 353, 358, 363, 371, 376, 388, 391, 392, 410, 411, 424, 432, 459]}, "(0, 0, ζ)": {"ζ = 0": [0, 0, 0, 79, 79, 79, 79, 83, 85, 93, 93, 113, 113, 114, 114, 122, 137, 153, 160, 161, 161, 172, 172, 182, 201, 210, 238, 238, 240, 240, 284, 284, 288, 288, 323, 323, 328, 328, 331, 331, 349, 349, 354, 355, 355, 359, 383, 383, 390, 390, 422, 423, 481, 481], "ζ = 1/4*": [22, 22, 31, 62, 62, 76, 90, 93, 93, 95, 95, 110, 110, 113, 113, 116, 140, 152, 162, 163, 163, 171, 171, 178, 203, 210, 238, 238, 240, 240, 285, 285, 288, 288, 324, 324, 327, 327, 331, 331, 349, 349, 354, 354, 355, 358, 384, 384, 389, 389, 422, 423, 482, 482], "ζ = 1/2": [42, 42, 42, 42, 57, 57, 98, 98, 98, 98, 103, 103, 109, 109, 109, 109, 147, 147, 167, 167, 167, 167, 170, 170, 207, 207, 239, 239, 239, 239, 286, 286, 286, 286, 325, 325, 325, 325, 331, 331, 351, 351, 351, 351, 356, 356, 387, 387, 387, 387, 422, 422, 482, 482]}}, "density_of_states": {"bin_width_cm-1": 25, "percent_of_modes": [0, 4, 8, 7, 7, 7, 6, 7, 5, 4, 0, 7, 4, 8, 9, 7, 4, 3, 2, 0], "percent_imaginary": 0.1}, "mean_frequency_cm-1": null, "zero_point_energy_meV_per_atom": null, "vibrational_entropy_J_per_K_mol_atoms": null, "isochoric_heat_capacity_J_per_K_mol_atoms": null}, "ground_state": {"method": "r²SCAN+U", "program": "our DFT code", "energy_above_hull_meV_per_atom": 70, "magnetic_order": "ferromagnetic", "kind_of_order_is_decided_in_this_method": false}, "notes_on_the_results": {"notes": ["There are imaginary modes at 1 of the 4 wavevectors that were calculated. The lowest calculated mode is 21i cm⁻¹ at M. It has 53% of its kinetic energy on Ba, 32% on F and 10% on Ca, and moves the atoms mostly perpendicular to c. So the crystal would probably distort at 0 K, unless zero-point motion prevents it. Heat can make such a structure stable, which harmonic phonons can't show.", "The optical frequencies at Γ are without the shift of the longitudinal modes, which takes none above the highest.", "The sums over the modes don't count as values, since they need every mode to be real. With every imaginary mode taken as a real one of the same size, the sums over the zone give a mean frequency of 232 cm⁻¹, a zero-point energy of 43.2 meV per atom, and at 298 K an entropy of 28.8 and a heat capacity of 22.0 J/(K·mol of atoms). The lowest gap in the spectrum runs from 243 to 284 cm⁻¹.", "The forces are those of its calculated ferromagnetic order at 0 K.", "The remaining notes are on the crystal's structure and ground state.", "The magnetic order is undecided, since the lowest states are too close to rank with confidence.", "The gap depends on the order: in r²SCAN+U and on the same k-points, another state, with opposed spins and no net moment, has a gap that is 0.10 eV wider."]}, "run_times": {"this_property": ["Our DFT code, r²SCAN+U single point (18 atoms, 96 k-points, spin-polarised): 29 s on 4 vCPUs (AMD EPYC).", "Our DFT code, r²SCAN+U single point, 47 runs (spin-polarised): from 25 s (18 atoms, 96 k-points) to 81 s (36 atoms, 48 k-points) on 16 vCPUs (AMD EPYC), summing to 46 min.", "Our DFT code, PBEsol+U single point, 2 runs (18 atoms, spin-polarised): 12 s (32 k-points) and 25 s (196 k-points) on 4 vCPUs (AMD EPYC).", "Our DFT code, PBEsol+U relaxation (18 atoms, 32 k-points, spin-polarised, 5 steps): 17 s on 4 vCPUs (AMD EPYC).", "Our DFT code, PBEsol+U single point with band energies, 2 runs (18 atoms, 196 k-points, spin-polarised): 12 s (bands at 9 k-points) and 13 s (bands at 36 k-points) on 16 vCPUs (AMD EPYC).", "Our DFT code, PBEsol+U DFPT permittivity and Born charges with their ground state (18 atoms, 75 k-points, further k-points of its own for the field's response, spin-polarised): 39 s on 16 vCPUs (AMD EPYC).", "phonopy, phonon spectrum and thermal properties from given force constants (18 atoms): 11 s on 4 vCPUs (Intel Xeon).", "phonopy, phonon density of states from given force constants (18 atoms): 5 s on 4 vCPUs (Intel Xeon).", "phonopy, phonon dispersion from given force constants (18 atoms): 1 s on 4 vCPUs (Intel Xeon).", "Together these used 13 vCPU-hours."]}}